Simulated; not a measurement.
{"formula": "Sc3Ir4Sn", "space_group": "R-3m", "property": "plasma frequency and Fermi velocity", "method": {"name": "r²SCAN", "program": "The DFT code and BoltzTraP2 26.3.1", "known_error": "In our tests on 28 metals, its plasma frequencies missed the measured ones by 13% in the median and were mostly too high, most of all in the magnets Fe and FeSn, at 1.7 and 2.6 times the measured."}, "notes": ["BoltzTraP2 interpolated the bands from 1248 irreducible k-points. The sums over the Fermi surface are at 300 K, without spin–orbit coupling. The plasma frequency is Drude's, unscreened. All electrons are taken to have one mean free path λ, which isn't calculated. Correlations that make electrons heavier are left out.", "These are the figures of the magnetic order that is given, and can change much with that order."], "caution": "The crystal's structure or ground state is in some doubt; see the notes after the results.", "values": {"plasma_frequency_eV": 3.46, "rms_fermi_velocity_1e5_m_per_s": 4.54, "resistivity_times_mean_free_path_1e-16_ohm_m2": 19.9, "lowest_plasma_frequency_eV": 3.4, "highest_plasma_frequency_eV": 3.57, "resistivity_times_mean_free_path_along_best_axis_1e-16_ohm_m2": 18.1, "resistivity_times_mean_free_path_along_worst_axis_1e-16_ohm_m2": 20.9, "spin_polarisation_of_current_percent": 92}, "structure": {"cell": {"a": 4.541, "c": 22.371}, "sites": [["Sc", "3a", 0, 0, 0], ["Sc", "6c", 0, 0, 0.2491], ["Ir", "6c", 0, 0, 0.1233], ["Ir", "6c", 0, 0, 0.3742], ["Sn", "3b", 0, 0, 0.5]], "relaxed_in": "r²SCAN", "starting_structure": "a calculated one from the Alexandria database"}, "ground_state": {"method": "r²SCAN", "program": "dft", "energy_above_hull_meV_per_atom": 51, "magnetic_order": "ferromagnetic"}, "notes_on_the_results": {"notes": ["The plasma frequency is 3.40 eV in the ab plane and 3.57 along c, with a root mean square of 3.46.", "The resistivity times λ is 20.9 × 10⁻¹⁶ Ω m² in the ab plane and 18.1 along c, with a harmonic mean of 19.9.", "The mean plasma frequency is 3.39 eV for the majority spin and 0.68 eV for the minority spin, which add in squares. In these sums the two spins have 0.34 and 0.03 states per eV and atom, with root-mean-square velocities of 4.67 and 2.99 × 10⁵ m/s. With one relaxation time, the current's spin polarisation is 92%, in favour of the majority spin.", "The remaining notes are on the crystal's structure and ground state.", "DFT often gives a metal weak moments that the real one lacks, so this one's may not be real.", "Spin–orbit coupling takes the ground state's density of states at the Fermi level from 0.39 to 0.48 per eV per atom."]}, "run_times": {"this_property": ["r²SCAN single point with band energies, 8 runs (8 atoms, 864 k-points, spin-polarised): from 17 s (bands at 58 k-points) to 29 s (bands at 624 k-points) on 16 vCPUs (AMD EPYC), summing to 2.8 min.", "BoltzTraP2, band interpolation and Boltzmann transport, 4 runs (8 atoms, 6 bands): from 5 s (58 irreducible k-points) to 15 s (1,248 irreducible k-points) on 4 vCPUs (AMD EPYC), summing to 34 s.", "Together these used 48 vCPU-minutes."]}}